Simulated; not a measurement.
{"series": "XPS lines: A vacancy of O (4-fold in the interior), in a stack of monoclinic HfO₂(010) between W(110) electrodes with 5.6 more O per nm², by its depth", "what_changes": "its depth. The atom with the hole differs too, as each member says", "about": "These values are gathered from the members' own records, and the series may have further members that aren't given here. A pair of members is compared in the methods that have both. The methods disagree on it if two put it in opposite orders, each by more than any stated margin, and it's otherwise too close to tell if one is within that margin. Signs are counted likewise. A percentage is null where the mean size is within the margin. Agreement between methods doesn't show that they're right.", "quantities": [{"quantity": "the change that the defect makes in an atom's Hf 4f binding energy, in eV", "methods_and_checks": ["XPS binding energies by ΔSCF in VASP 6.6.1, with plane waves to 420 eV and PAW potentials, in the meta-GGA r²SCAN, the meta-GGA LAK and the GGA PBEsol, each self-consistent. A binding energy is the total energy with one core electron taken from one atom, less the ground state's, with the atoms held. The valence electrons relax about the hole. The hole is spherical and has no spin, and the other core electrons are frozen, so there are no multiplets, spin–orbit splittings, satellites or widths. The structures were relaxed beforehand in our DFT code's r²SCAN. The runs have the one k-point (¼, ¼, 0), 0.2 eV of Gaussian smearing and no spin. The electron goes to the Fermi level, so the cell stays neutral. The hole's periodic images are removed by this study's own model of a Gaussian charge between grounded plates, with the oxide's calculated optical permittivity. The metal's electrons screen the hole, partly on its own atom, whose gain is counted in the bands within about 1 eV of the Fermi level. Holes are made only in the metal and within about 5.5 Å of it, since in so small a cell a further one and its images can pull the oxide's conduction band down to the Fermi level. The defect has the lowest form that a search found near its site, from starts that were built by rule or proposed by learned potentials. It's named as it was built, and its bonds show what it became. Only a few of the added and near atoms have a hole. Most near ones were picked for a bond to an added atom or for the largest change of their potential in our DFT code, so they aren't typical. The Fermi level sets its charge. Its own images are removed by that model too, with the static permittivity and a charge that is fitted to the far atoms' levels. Each binding energy is calculated as a difference from the same line in a gas. A shift uses no measured value. Against measurements, this study's HSE06 values (r²SCAN's at metals) were off on average by 0.32 eV (28.4%) in 55 shifts of atoms at interfaces or defects (with the right sign in 50 of the 51 of 0.3 eV or more), 0.33 eV (12.1%) in 16 shifts between layers (with the right sign in 16 of the 16 of 0.3 eV or more) and 0.42 eV (42% of a typical shift of 1 eV) in 38 lines counted from another element's or from a metal's Fermi level. Our marks are 25% with nine right signs in ten for each of the first two groups, and 0.5 eV for the third. By those, the first misses. Without GeO₂'s values, whose miss led us to change Ge's PAW file, the first group was 0.29 eV (26.6%) off, and the first misses. 49 more measured values have no calculated one. A measured peak's assignment to a bonding is itself often inferred, and some were measured on another shell, as Ga's and Ge's 3d. As a test of the frozen core, HSE06's shifts between gas molecules were set against all-electron ΔSCF in PySCF: Hf 4f was, on average over 3 shifts, 0.29 eV (21%) too large. Each value is one atom's, in one small model, and atoms of one bonding differ by a few tenths of an eV in a glass. The core is frozen but for the hole."], "members": [{"member": "a vacancy of O (built at O79), 1.8 Å into the monoclinic HfO₂(010) from the electrode's outer plane at interface 1: Hf87, 2.0 Å from the defect's centre, with bonds to six O", "note": "In r²SCAN, LAK and PBEsol the hole on Hf87 with the defect takes much of an electron from the metal, so its line is a well-screened state's, up to about 1 eV under the poorly screened one. In r²SCAN, LAK and PBEsol the hole on Hf87 in the clean stack takes much of an electron from the metal, so its line is a well-screened state's, up to about 1 eV under the poorly screened one.", "r²SCAN": -0.79, "LAK": -0.82, "PBEsol": -0.7}, {"member": "a vacancy of O (built at O241), 1.9 Å into the monoclinic HfO₂(010) from the electrode's outer plane at interface 2: Hf232, 2.0 Å from the defect's centre, with bonds to six O and one W", "note": "In r²SCAN, LAK and PBEsol the hole on Hf232 with the defect takes much of an electron from the metal, so its line is a well-screened state's, up to about 1 eV under the poorly screened one.", "r²SCAN": -0.05, "LAK": -0.05, "PBEsol": -0.02}], "agreement": {"margin": 0.1, "all methods": {"on_each_member's_sign": {"agree": 1, "disagree": 0, "too_close_to_tell": 1}, "on_each_pair's_order": {"agree": 1, "disagree": 0}}, "LAK against r²SCAN": {"on_each_member's_sign": {"agree": 1, "disagree": 0, "too_close_to_tell": 1}, "on_each_pair's_order": {"agree": 1, "disagree": 0}, "mean_difference": -0.015, "mean_absolute_difference_as_percent_of_the_mean_size": 3.6, "mean_absolute_difference_in_changes_between_members_as_percent_of_their_mean_size": 4.1}, "PBEsol against r²SCAN": {"on_each_member's_sign": {"agree": 1, "disagree": 0, "too_close_to_tell": 1}, "on_each_pair's_order": {"agree": 1, "disagree": 0}, "mean_difference": 0.06, "mean_absolute_difference_as_percent_of_the_mean_size": 14.3, "mean_absolute_difference_in_changes_between_members_as_percent_of_their_mean_size": 8.1}}}, {"quantity": "the change that the defect makes in an atom's O 1s binding energy, in eV", "methods_and_checks": ["XPS binding energies by ΔSCF in VASP 6.6.1, with plane waves to 420 eV and PAW potentials, in the meta-GGA r²SCAN, the meta-GGA LAK and the GGA PBEsol, each self-consistent. A binding energy is the total energy with one core electron taken from one atom, less the ground state's, with the atoms held. The valence electrons relax about the hole. The hole is spherical and has no spin, and the other core electrons are frozen, so there are no multiplets, spin–orbit splittings, satellites or widths. The structures were relaxed beforehand in our DFT code's r²SCAN. The runs have the one k-point (¼, ¼, 0), 0.2 eV of Gaussian smearing and no spin. The electron goes to the Fermi level, so the cell stays neutral. The hole's periodic images are removed by this study's own model of a Gaussian charge between grounded plates, with the oxide's calculated optical permittivity. The metal's electrons screen the hole, partly on its own atom, whose gain is counted in the bands within about 1 eV of the Fermi level. Holes are made only in the metal and within about 5.5 Å of it, since in so small a cell a further one and its images can pull the oxide's conduction band down to the Fermi level. The defect has the lowest form that a search found near its site, from starts that were built by rule or proposed by learned potentials. It's named as it was built, and its bonds show what it became. Only a few of the added and near atoms have a hole. Most near ones were picked for a bond to an added atom or for the largest change of their potential in our DFT code, so they aren't typical. The Fermi level sets its charge. Its own images are removed by that model too, with the static permittivity and a charge that is fitted to the far atoms' levels. Each binding energy is calculated as a difference from the same line in a gas, and put on an absolute scale by the measured O 1s at 539.9 eV in H₂O (as given in Huang, J. Chem. Theory Comput., 20, 7990, 2024). A shift uses no measured value. Against measurements, this study's HSE06 values (r²SCAN's at metals) were off on average by 0.32 eV (28.4%) in 55 shifts of atoms at interfaces or defects (with the right sign in 50 of the 51 of 0.3 eV or more), 0.33 eV (12.1%) in 16 shifts between layers (with the right sign in 16 of the 16 of 0.3 eV or more) and 0.42 eV (42% of a typical shift of 1 eV) in 38 lines counted from another element's or from a metal's Fermi level. Our marks are 25% with nine right signs in ten for each of the first two groups, and 0.5 eV for the third. By those, the first misses. Without GeO₂'s values, whose miss led us to change Ge's PAW file, the first group was 0.29 eV (26.6%) off, and the first misses. 49 more measured values have no calculated one. A measured peak's assignment to a bonding is itself often inferred, and some were measured on another shell, as Ga's and Ge's 3d. Of the shifts in the first two groups, O's 12 were 0.50 eV (32.1%) off. As a test of the frozen core, HSE06's shifts between gas molecules were set against all-electron ΔSCF in PySCF: O 1s was, on average over 15 shifts, 0.02 eV (1%) off. Each value is one atom's, in one small model, and atoms of one bonding differ by a few tenths of an eV in a glass. The core is frozen but for the hole."], "members": [{"member": "a vacancy of O (built at O79), 1.8 Å into the monoclinic HfO₂(010) from the electrode's outer plane at interface 1: O81, 2.2 Å from the defect's centre, with bonds to two Hf and one W", "r²SCAN": -0.56, "LAK": -0.58, "PBEsol": -0.59}, {"member": "a vacancy of O (built at O241), 1.9 Å into the monoclinic HfO₂(010) from the electrode's outer plane at interface 2: O224, 2.2 Å from the defect's centre, with bonds to three Hf", "r²SCAN": 0.28, "LAK": 0.26, "PBEsol": 0.26}], "agreement": {"margin": 0.1, "all methods": {"on_each_member's_sign": {"agree": 2, "disagree": 0}, "on_each_pair's_order": {"agree": 1, "disagree": 0}}, "LAK against r²SCAN": {"on_each_member's_sign": {"agree": 2, "disagree": 0}, "on_each_pair's_order": {"agree": 1, "disagree": 0}, "mean_difference": -0.02, "mean_absolute_difference_as_percent_of_the_mean_size": 4.8, "mean_absolute_difference_in_changes_between_members_as_percent_of_their_mean_size": 0.0}, "PBEsol against r²SCAN": {"on_each_member's_sign": {"agree": 2, "disagree": 0}, "on_each_pair's_order": {"agree": 1, "disagree": 0}, "mean_difference": -0.025, "mean_absolute_difference_as_percent_of_the_mean_size": 6.0, "mean_absolute_difference_in_changes_between_members_as_percent_of_their_mean_size": 1.2}}}, {"quantity": "the change that the defect makes in an atom's W 4f binding energy, in eV", "methods_and_checks": ["XPS binding energies by ΔSCF in VASP 6.6.1, with plane waves to 420 eV and PAW potentials, in the meta-GGA r²SCAN, the meta-GGA LAK and the GGA PBEsol, each self-consistent. A binding energy is the total energy with one core electron taken from one atom, less the ground state's, with the atoms held. The valence electrons relax about the hole. The hole is spherical and has no spin, and the other core electrons are frozen, so there are no multiplets, spin–orbit splittings, satellites or widths. The structures were relaxed beforehand in our DFT code's r²SCAN. The runs have the one k-point (¼, ¼, 0), 0.2 eV of Gaussian smearing and no spin. The electron goes to the Fermi level, so the cell stays neutral. The hole's periodic images are removed by this study's own model of a Gaussian charge between grounded plates, with the oxide's calculated optical permittivity. The metal's electrons screen the hole, partly on its own atom, whose gain is counted in the bands within about 1 eV of the Fermi level. Holes are made only in the metal and within about 5.5 Å of it, since in so small a cell a further one and its images can pull the oxide's conduction band down to the Fermi level. The defect has the lowest form that a search found near its site, from starts that were built by rule or proposed by learned potentials. It's named as it was built, and its bonds show what it became. Only a few of the added and near atoms have a hole. Most near ones were picked for a bond to an added atom or for the largest change of their potential in our DFT code, so they aren't typical. The Fermi level sets its charge. Its own images are removed by that model too, with the static permittivity and a charge that is fitted to the far atoms' levels. Each binding energy is calculated as a difference from the same line in a gas, and put on an absolute scale by the measured W 4f₇/₂ at 37.92 eV in W(CO)₆ (as given in Chen, Lawrence Berkeley Laboratory preprint LBL-11443, 1980). A shift uses no measured value. Against measurements, this study's HSE06 values (r²SCAN's at metals) were off on average by 0.32 eV (28.4%) in 55 shifts of atoms at interfaces or defects (with the right sign in 50 of the 51 of 0.3 eV or more), 0.33 eV (12.1%) in 16 shifts between layers (with the right sign in 16 of the 16 of 0.3 eV or more) and 0.42 eV (42% of a typical shift of 1 eV) in 38 lines counted from another element's or from a metal's Fermi level. Our marks are 25% with nine right signs in ten for each of the first two groups, and 0.5 eV for the third. By those, the first misses. Without GeO₂'s values, whose miss led us to change Ge's PAW file, the first group was 0.29 eV (26.6%) off, and the first misses. 49 more measured values have no calculated one. A measured peak's assignment to a bonding is itself often inferred, and some were measured on another shell, as Ga's and Ge's 3d. Of the shifts in the first two groups, W's 3 were 0.08 eV (22%) off, too small. As a test of the frozen core, HSE06's shifts between gas molecules were set against all-electron ΔSCF in PySCF: W 4f was, in one shift, 0.20 eV (5%) too large. Each value is one atom's, in one small model, and atoms of one bonding differ by a few tenths of an eV in a glass. The core is frozen but for the hole."], "members": [{"member": "a vacancy of O (built at O79), 1.8 Å into the monoclinic HfO₂(010) from the electrode's outer plane at interface 1: W72, 2.3 Å from the defect's centre, with bonds to ten W and one O", "r²SCAN": -0.3, "LAK": -0.29, "PBEsol": -0.28}, {"member": "a vacancy of O (built at O241), 1.9 Å into the monoclinic HfO₂(010) from the electrode's outer plane at interface 2: W15, 2.0 Å from the defect's centre, with bonds to ten W and two Hf", "r²SCAN": -0.47, "LAK": -0.49, "PBEsol": -0.41}], "agreement": {"margin": 0.1, "all methods": {"on_each_member's_sign": {"agree": 2, "disagree": 0}, "on_each_pair's_order": {"agree": 1, "disagree": 0}}, "LAK against r²SCAN": {"on_each_member's_sign": {"agree": 2, "disagree": 0}, "on_each_pair's_order": {"agree": 1, "disagree": 0}, "mean_difference": -0.005, "mean_absolute_difference_as_percent_of_the_mean_size": 3.9, "mean_absolute_difference_in_changes_between_members_as_percent_of_their_mean_size": 17.6}, "PBEsol against r²SCAN": {"on_each_member's_sign": {"agree": 2, "disagree": 0}, "on_each_pair's_order": {"agree": 1, "disagree": 0}, "mean_difference": 0.04, "mean_absolute_difference_as_percent_of_the_mean_size": 10.4, "mean_absolute_difference_in_changes_between_members_as_percent_of_their_mean_size": 23.5}}}]}